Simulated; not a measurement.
{"formula": "Na3OsH7", "space_group": "P4_2/mnm", "property": "phonon spectrum", "method": {"name": "harmonic phonons by finite displacements in r²SCAN", "program": "The DFT code for the forces and phonopy 4.13 for the interpolation, with our own scripts for the force constants and sums", "known_error": "In our tests of r²SCAN on insulators without moments, the highest optical frequency at Γ, without any longitudinal shift, was typically 1.3% from the measured one (91 crystals) and the entropy at 298 K 1.2% (62), with nine in ten within about 6 and 4%, but one soft polar mode was 30% too low."}, "notes": ["The force constants are from frozen waves at 6 distinct wavevectors, on a superlattice that is at least 10 Å across.", "The LO–TO splitting is from Born charges and ε∞ found by perturbation theory with r²SCAN.", "The sums over the modes are given whether or not the crystal survives to each temperature, and leave out anharmonicity and thermal expansion.", "An instability between the calculated wavevectors could be missed, as could a weak one to a uniform strain.", "The Debye temperature is that of a Debye spectrum with the same mean frequency, and can lie far from the usual one, which rests on the sound waves.", "The dispersion's lines are in the reciprocal axes of the conventional cell, and run from Γ up to the wave that doubles the primitive cell. A point with * is interpolated, which is least sure for the lowest branches, and can make a real mode imaginary. At ζ = 0 the longitudinal modes have their shift for that direction. Only the lowest and the highest modes are listed, and … stands for the rest.", "The values leave out spin–orbit coupling.", "The remaining notes are on the crystal's structure and ground state.", "The gap in r²SCAN is typically 20 to 30% too narrow, by our tests.", "With spin–orbit coupling a gap in r²SCAN is usually too narrow, so it needn't be nearer the real one than the gap without."], "structure": {"cell": {"a": 9.504, "c": 5.251}, "sites": [["Na", "4f", 0.117, 0.117, 0], ["Na", "8i", 0.2003, 0.4669, 0], ["Os", "4g", 0.2014, 0.7986, 0], ["H", "4g", 0.3256, 0.6744, 0], ["H", "8i", 0.0684, 0.675, 0], ["H", "8j", 0.2586, 0.2586, 0.2029], ["H", "8j", 0.3972, 0.3972, 0.3033]], "relaxed_in": "r²SCAN", "starting_structure": "a calculated one from the Materials Project"}, "values": {"has_imaginary_modes": false, "highest_frequency_cm-1": 2188, "optical_frequencies_at_gamma_cm-1": [22, 48, 48, 60, 69, 80, 82, 82, 91, 92, 92, 94, 99, 107, 113, 113, 115, 116, 116, 125, 126, 126, 131, 138, 141, 141, 148, 155, 155, 160, 163, 163, 172, 174, 177, 177, 188, 196, 196, 196, 199, 222, 227, 227, 257, 310, 320, 320, 330, 381, 384, 384, 396, 478, 481, 482, 482, 615, 616, 616, 617, 618, 620, 621, 621, 683, 683, 683, 684, 757, 757, 767, 768, 770, 772, 772, 772, 789, 789, 789, 791, 829, 834, 834, 842, 843, 843, 844, 856, 871, 878, 878, 885, 1050, 1050, 1051, 1051, 1069, 1069, 1072, 1074, 1515, 1515, 1518, 1605, 1850, 1850, 1857, 1861, 1868, 1868, 1868, 1870, 1870, 1893, 1897, 1922, 2001, 2003, 2003, 2014, 2054, 2054, 2056, 2057, 2186, 2187, 2187, 2188], "frequencies_at_zone_boundary_cm-1": {"X": [31, 31, 35, 35, 53, 53, 65, 65, 75, 75, 78, 78, 91, 91, 105, 105, 106, 106, 111, 111, 114, 114, 127, 127, 134, 134, 140, 140, 147, 147, 157, 157, 160, 160, 167, 167, 178, 178, 182, 182, 194, 194, 207, 207, 234, 234, 250, 250, 315, 315, 325, 325, 382, 382, 391, 391, 480, 480, 482, 482, 615, 615, 617, 617, 619, 619, 621, 621, 683, 683, 684, 684, 757, 757, 768, 768, 771, 771, 772, 772, 789, 789, 790, 790, 831, 831, 842, 842, 844, 844, 850, 850, 875, 875, 885, 885, 1050, 1050, 1051, 1051, 1069, 1069, 1073, 1073, 1517, 1517, 1588, 1588, 1853, 1853, 1856, 1856, 1867, 1867, 1867, 1867, 1895, 1895, 1909, 1909, 2002, 2002, 2009, 2009, 2054, 2054, 2056, 2056, 2186, 2186, 2188, 2188], "M": [37, 37, 51, 51, 59, 59, 62, 62, 69, 69, 83, 83, 89, 89, 90, 90, 103, 103, 114, 114, 119, 119, 119, 119, 138, 138, 144, 144, 150, 150, 154, 154, 157, 157, 171, 171, 174, 174, 182, 182, 189, 189, 207, 207, 236, 236, 256, 256, 317, 317, 323, 323, 384, 384, 389, 389, 480, 480, 481, 481, 615, 615, 617, 617, 619, 619, 621, 621, 684, 684, 684, 684, 757, 757, 768, 768, 771, 771, 772, 772, 789, 789, 790, 790, 834, 834, 843, 843, 843, 843, 848, 848, 877, 877, 884, 884, 1050, 1050, 1051, 1051, 1069, 1069, 1073, 1073, 1512, 1512, 1588, 1588, 1853, 1853, 1857, 1857, 1868, 1868, 1869, 1869, 1895, 1895, 1907, 1907, 2004, 2004, 2008, 2008, 2054, 2054, 2056, 2056, 2187, 2187, 2188, 2188], "A": [59, 59, 70, 70, 76, 76, 78, 78, 86, 86, 87, 87, 91, 91, 93, 93, 110, 110, 111, 111, 117, 117, 120, 120, 132, 132, 138, 138, 139, 139, 142, 142, 152, 152, 167, 167, 169, 169, 171, 171, 206, 206, 209, 209, 214, 214, 232, 232, 343, 343, 348, 348, 402, 402, 410, 410, 472, 472, 475, 475, 608, 608, 609, 609, 625, 625, 627, 627, 685, 685, 685, 685, 772, 772, 773, 773, 787, 787, 787, 787, 791, 791, 801, 801, 815, 815, 823, 823, 842, 842, 843, 843, 873, 873, 875, 875, 1056, 1056, 1057, 1057, 1064, 1064, 1068, 1068, 1511, 1511, 1560, 1560, 1850, 1850, 1852, 1852, 1859, 1859, 1876, 1876, 1894, 1894, 1931, 1931, 1990, 1990, 1996, 1996, 2118, 2118, 2119, 2119, 2160, 2160, 2160, 2160], "Z": [60, 60, 68, 68, 76, 76, 80, 80, 86, 86, 89, 89, 96, 96, 103, 103, 104, 104, 109, 109, 109, 109, 124, 124, 131, 131, 134, 134, 141, 141, 151, 151, 152, 152, 165, 165, 169, 169, 171, 171, 198, 198, 208, 208, 212, 212, 234, 234, 344, 344, 345, 345, 401, 401, 410, 410, 473, 473, 475, 475, 608, 608, 609, 609, 626, 626, 628, 628, 685, 685, 686, 686, 772, 772, 773, 773, 787, 787, 788, 788, 791, 791, 801, 801, 815, 815, 823, 823, 842, 842, 843, 843, 874, 874, 874, 874, 1056, 1056, 1057, 1057, 1064, 1064, 1068, 1068, 1511, 1511, 1558, 1558, 1847, 1847, 1857, 1857, 1857, 1857, 1877, 1877, 1894, 1894, 1930, 1930, 1990, 1990, 1996, 1996, 2118, 2118, 2119, 2119, 2159, 2159, 2161, 2161], "R": [66, 66, 66, 66, 69, 69, 85, 85, 86, 86, 90, 90, 98, 98, 99, 99, 100, 100, 105, 105, 117, 117, 122, 122, 125, 125, 128, 128, 147, 147, 152, 152, 160, 160, 163, 163, 167, 167, 175, 175, 199, 199, 200, 200, 226, 226, 226, 226, 344, 344, 346, 346, 405, 405, 406, 406, 472, 472, 475, 475, 608, 608, 609, 609, 626, 626, 627, 627, 685, 685, 685, 685, 772, 772, 773, 773, 787, 787, 788, 788, 791, 791, 800, 800, 816, 816, 822, 822, 842, 842, 843, 843, 874, 874, 874, 874, 1056, 1056, 1057, 1057, 1064, 1064, 1068, 1068, 1536, 1536, 1536, 1536, 1849, 1849, 1854, 1854, 1856, 1856, 1879, 1879, 1894, 1894, 1929, 1929, 1992, 1992, 1993, 1993, 2119, 2119, 2119, 2119, 2159, 2159, 2161, 2161]}, "dispersion_cm-1": {"(ζ, 0, 0)": {"ζ = 0": [0, 0, 0, 22, 48, 48, 60, 69, 79, 82, 82, 91, 92, 94, 94, 99, 107, 113, 115, "…", 2057, 2186, 2187, 2187, 2188], "ζ = 1/4*": [17, 19, 32, 36, 46, 50, 57, 67, 77, 79, 81, 88, 89, 97, 100, "…", 2057, 2186, 2187, 2187, 2188], "ζ = 1/2": [31, 31, 35, 35, 53, 53, 65, 65, 75, 75, 78, 78, 91, 91, 105, 105, 106, 106, 111, 111, 113, 113, 127, 127, 134, 134, 140, 140, 147, 147, "…", 2009, 2009, 2054, 2054, 2056, 2056, 2187, 2187, 2188, 2188]}, "(ζ, ζ, 0)": {"ζ = 0": [0, 0, 0, 22, 48, 48, 60, 69, 79, 82, 82, 91, 92, 94, 94, 99, 107, 113, 115, "…", 2057, 2186, 2187, 2187, 2188], "ζ = 1/4*": [25, 33, 43, 43, 44, 50, 55, 63, 74, 79, 81, 82, 94, 94, 99, "…", 2056, 2186, 2187, 2187, 2188], "ζ = 1/2": [37, 37, 51, 51, 59, 59, 62, 62, 69, 69, 83, 83, 89, 89, 90, 90, 103, 103, 114, 114, 119, 119, 119, 119, 138, 138, 144, 144, 150, 150, "…", 2008, 2008, 2054, 2054, 2056, 2056, 2187, 2187, 2188, 2188]}, "(0, 0, ζ)": {"ζ = 0": [0, 0, 0, 22, 48, 48, 60, 69, 79, 82, 82, 92, 92, 94, 99, 107, 111, 113, 113, 115, 117, 117, "…", 2056, 2073, 2186, 2187, 2187, 2188], "ζ = 1/4*": [35, 35, 41, 59, 68, 72, 72, 72, 77, 85, 85, 91, 91, 99, 101, 103, 103, 109, 109, 115, 117, 117, "…", 2084, 2094, 2178, 2178, 2178, 2179], "ζ = 1/2": [60, 60, 68, 68, 76, 76, 80, 80, 86, 86, 89, 89, 96, 96, 103, 103, 104, 104, 109, 109, 109, 109, 124, 124, 131, 131, 134, 134, 141, 141, "…", 1996, 1996, 2118, 2118, 2119, 2119, 2159, 2159, 2161, 2161]}}, "density_of_states": {"bin_width_cm-1": 200, "percent_of_modes": [32, 10, 4, 18, 9, 6, 0, 3, 0, 11, 7]}, "mean_frequency_cm-1": 762, "mean_frequency_by_element_cm-1": {"Na": 155, "Os": 120, "H": 1114}, "debye_temperature_of_the_mean_frequency_K": 1462, "widest_gap_cm-1": 437, "branch_groups": [{"branches": 48, "range_cm-1": [0, 257], "kinetic_energy_percent": {"Na": 73, "Os": 24}}, {"branches": 4, "range_cm-1": [310, 348], "kinetic_energy_percent": {"H": 91}}, {"branches": 4, "range_cm-1": [381, 411], "kinetic_energy_percent": {"H": 94}}, {"branches": 4, "range_cm-1": [472, 482], "kinetic_energy_percent": {"H": 97}}, {"branches": 8, "range_cm-1": [608, 628], "kinetic_energy_percent": {"H": 99}}, {"branches": 4, "range_cm-1": [683, 686], "kinetic_energy_percent": {"H": 99}}, {"branches": 12, "range_cm-1": [757, 801], "kinetic_energy_percent": {"H": 99}}, {"branches": 8, "range_cm-1": [815, 856], "kinetic_energy_percent": {"H": 99}}, {"branches": 4, "range_cm-1": [871, 885], "kinetic_energy_percent": {"H": 98}}, {"branches": 4, "range_cm-1": [1050, 1057], "kinetic_energy_percent": {"H": 100}}, {"branches": 4, "range_cm-1": [1064, 1074], "kinetic_energy_percent": {"H": 100}}, {"branches": 4, "range_cm-1": [1511, 1605], "kinetic_energy_percent": {"H": 99}}, {"branches": 12, "range_cm-1": [1847, 1931], "kinetic_energy_percent": {"H": 99}}, {"branches": 4, "range_cm-1": [1990, 2014], "kinetic_energy_percent": {"H": 100}}, {"branches": 4, "range_cm-1": [2054, 2119], "kinetic_energy_percent": {"H": 99}}, {"branches": 4, "range_cm-1": [2159, 2188], "kinetic_energy_percent": {"H": 100}}], "zero_point_energy_meV_per_atom": 141.7, "vibrational_free_energy_meV_per_atom": {"50 K": 141, "100 K": 139, "200 K": 130, "298 K": 116, "600 K": 47, "1000 K": -89}, "vibrational_entropy_J_per_K_mol_atoms": {"50 K": 1.9, "100 K": 5.6, "200 K": 11.6, "298 K": 16.3, "600 K": 27.3, "1000 K": 37.6}, "isochoric_heat_capacity_J_per_K_mol_atoms": {"50 K": 3.6, "100 K": 7.0, "200 K": 10.5, "298 K": 13.2, "600 K": 18.4, "1000 K": 21.6}, "isochoric_specific_heat_at_298_K_J_per_g_K": 0.546, "mean_on_site_force_constant_N_per_m": {"Na": 40, "Os": 693, "H": 96}, "rms_displacement_along_one_axis_at_298_K_Å": {"Na": 0.154, "Os": 0.096, "H": 0.192}, "rms_displacement_along_one_axis_at_0_K_Å": {"Na": 0.075, "Os": 0.035, "H": 0.149}, "rms_displacement_by_axis_at_298_K_Å": {"Na": {"c": 0.168, "perpendicular to c": 0.147}, "Os": {"c": 0.1, "perpendicular to c": 0.095}, "H": {"c": 0.197, "perpendicular to c": 0.189}}}, "ground_state": {"method": "r²SCAN", "program": "dft", "energy_above_hull_meV_per_atom": 0, "magnetic_order": "none"}, "notes_on_the_results": {"notes": ["The optical frequencies at Γ are without the shift of the longitudinal modes, which takes none above the highest.", "The zone's boundary is listed only where a wave doubles the cell. The softest mode there has 73% of its kinetic energy on Os and 24% on Na, and moves the atoms mostly perpendicular to c."]}, "run_times": {"this_property": ["r²SCAN single point (44 atoms, 32 k-points): 21 s on 4 vCPUs (AMD EPYC).", "r²SCAN single point, 92 runs: from 10 s (44 atoms, 32 k-points) to 26 s (88 atoms, 16 k-points) on 16 vCPUs (AMD EPYC), summing to 28 min.", "r²SCAN DFPT permittivity and Born charges with their ground state (44 atoms, 24 k-points, further k-points of its own for the field's response): 18 s on 16 vCPUs (AMD EPYC).", "phonopy, phonon spectrum and thermal properties from given force constants (44 atoms): 7 s on 4 vCPUs (AMD EPYC).", "phonopy, phonon density of states from given force constants (44 atoms): 4 s on 4 vCPUs (AMD EPYC).", "phonopy, phonon dispersion from given force constants (44 atoms): 3 s on 4 vCPUs (AMD EPYC).", "Together these used 7.7 vCPU-hours."]}}